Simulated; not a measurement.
{"film": "amorphous In–Ga–Zn oxide (In:Ga:Zn = 1:1:2)", "defect": "one added Cl", "series": "Added Cl atoms in amorphous In–Ga–Zn oxide (In:Ga:Zn = 1:1:2), from site to site", "method": "Plane-wave PAW DFT in our DFT code, at the one k-point (¼, ¼, ¼) and at the film's own fixed lattice. r²SCAN found the structures, with the middle of a smooth cutoff at 330 eV in the searches and then at 540 eV. HSE06, DD-PBE0 and HISS are single points at those structures, at 510 eV. DD-PBE0 has 1/ε∞ = 0.28 of exact exchange, by the film's calculated ε∞, and HISS is a double range-separated hybrid. An even number of electrons was relaxed without spin, and then tested for a lower magnetic state in r²SCAN, but not in the hybrids. \"HSE06, relaxed\" is no single point, but has each structure converged again in HSE06. At each charge DFT relaxed starting structures about the site. Where a first round of those gave a form of the wanted sort, with an even number of electrons, a learned potential proposed more. The lowest form of that sort was taken, which needn't be the lowest in the cell. Where hops were searched, it then settled, step by step, into any lower minimum that it reaches with its charge kept, either over less than 0.2 eV or, if that minimum is no hop away, by a way no higher than its lowest hop. The film wasn't annealed about it. Only the ion Cl⁻ was searched, between the film's atoms or in the place of an O that it pushes out. The first starts lay within about 3.5 Å of the chosen O, and were followed wherever they relaxed to. A formation energy has the Fermi level at the same method's conduction edge, counts Cl from ½Cl₂ at rest, and has Kumagai and Oba's correction for a charge's images. The edges are from a 2×2×2 mesh through Γ. Electrons that spread over more than a quarter of the atoms are the band's, and give no value. Atoms' charges and spins, lengths and harmonic wavenumbers are r²SCAN's, the last with all but the defect's own atoms held. A free energy adds the ideal gases, those atoms' modes and an O₂'s spin states, less the chosen O's three modes for each O of the film that those atoms include or replace, and no other change in the film's vibrations or edges. To see whether the glass itself had relaxed, each of r²SCAN's forms was undone and relaxed, which can miss a gain. A form one hop away wasn't, and may include one. It's the end of a hop that was recorded, and others may end lower. In, Ga and Zn count as bonded to O, F or N within 2.65, 2.35 and 2.5 Å, and to Cl within 0.35 more. Two anions are bonded within 2.1 Å, or 2.3 with Cl. A metal's count of O leaves out an added O₂. Its bond to O is broken or made if it passes that length by 0.15 Å on both sides. Coordinates are in Å from the middle of the defect's anions, or from the O that has most of a lone hole, as are a form's distances to the chosen site and to other forms. The film's change leaves out any atom that is added or taken out, with its bonds.", "film's_making": "The film is modelled by 8 cubic, periodic and stoichiometric cells of 162 atoms, with no surface and no hydrogen of their own. A learned potential cooled each from a melt, at 30 K/ps from 1,900 to 700 K, at no pressure. Most compositions were cooled more slowly, but those like this one then tend to crystallise. r²SCAN relaxed the cells to zero pressure, though a cube keeps a shear stress of about 1 GPa, and aged them: it put a vacancy (neutral, and +2) or a proton at each O, or a hydride beside each metal atom, relaxed, undid that and relaxed again, and kept any form that was over 0.04 eV lower with no O–O or metal–metal bond. A wider search can still find lower ones. A sputtered or ALD film isn't made so, and its structure may differ.", "known_errors": "At 30 sites of ten such defects in three compositions, r²SCAN's search was repeated with up to twice the starts and other random shakes. Of their 55 forms, 51 kept their energy within 0.05 eV. The other four differed by 0.3 to 0.5 eV (20 to 35% of r²SCAN's mean gap), two each way, so a search can miss a lower form. In cells four times as large, relaxed again in r²SCAN at the lower cutoff and with no new search, 55 formation energies moved by 0.13 eV, and 39 levels by 0.12 (root mean squares; both about 9% of that gap). Those of charged added O, of two holes and of two trapped electrons moved by up to 0.5. At the same structures, 16 r²SCAN levels differed in VASP by 0.04 eV, and 47 formation energies by 0.08 (root mean squares; 3 and 6% of that gap).", "lab_check": "No energy or level of this defect in an amorphous film was compared with a measurement, so those and their trends with composition are unchecked. In crystals, the enthalpies of making ZnCl₂, GaCl₃ and InCl₃ from their metals' oxides and Cl₂, with O₂ given off, were compared with measured ones, at 298 K and with r²SCAN's harmonic modes. HSE06's were 0.06 eV off for each Cl (a root mean square; 25% of these small enthalpies), within our bar of 0.2 eV, r²SCAN's 28%, DD-PBE0's 24% and HISS's 9%. HSE06's changes between metals were off by 12% of the measured changes, within our bar of 50%. None has dispersion, which would lower these open crystals, so errors may cancel there. HSE06's gap of amorphous InGaZnO₄ is 21% under measured ones, and DD-PBE0's and HISS's are 8 to 9% over.", "cell": {"atoms": "In18 Ga18 Zn36 O90", "side_Å": 12.61, "film's_density_g/cm³": 5.67}, "site": "cell 3, site 109, an O that was chosen at random, apart from its cell's others", "cell's_gap_eV": {"r²SCAN": 1.29, "HSE06": 2.4, "DD-PBE0": 3.38, "HISS": 3.33, "HSE06, relaxed": 2.46}, "calculated_static_permittivity_in_the_correction": 11.5, "charges": [{"charge": "−1", "starting_structures": "45", "it_is": "a chloride ion", "its_anions": [{"atom": "Cl", "its_metals_(and_how_many_O_each_has)": "Zn at 2.42 Å (3 O), Ga at 2.54 Å (4 O), Zn at 2.61 Å (4 O)", "Bader_charge_e": -0.69}], "from_the_chosen_site_Å": 4.62, "film's_change": {"furthest_move": "Zn by 1.62 Å", "move_over_0.5_Å": "7 Zn, 12 O and 2 In", "bonds_broken": "2 In–O, 1 Ga–O and 9 Zn–O", "bonds_made": "4 In–O, 2 Ga–O and 6 Zn–O"}, "atoms_within_3.5_Å_xyz": "Cl 0.00 0.00 0.00; Zn 1.82 -1.59 -0.19; Ga 0.55 2.42 -0.53; Zn -1.34 0.90 -2.05; O 0.53 2.41 1.30; O 0.47 -2.77 -0.72; Zn -1.24 -2.23 -1.47; O -1.57 2.44 -0.76; O -0.68 -0.57 2.88; O -2.41 -0.70 -1.68; O 0.55 1.39 -2.66; O 3.11 -0.38 -0.68; Zn 0.13 -2.98 1.24; In -0.68 1.56 2.84; O -2.62 1.09 1.76; In -2.52 -1.06 1.93; Zn 3.08 1.16 0.68; O 2.42 2.18 -0.84; Zn 2.55 0.61 -2.29", "its_own_atoms'_wavenumbers_cm⁻¹": [256, 187, 166], "formation_energy_eV": {"r²SCAN": -0.65, "HSE06": -0.68, "DD-PBE0": -1.2, "HISS": -1.47, "HSE06, relaxed": -0.7}, "of_which_the_images'_correction_in_r²SCAN_eV": 0.12, "to_add_for_a_free_energy_eV": {"against": "1 bar of Cl₂"}}], "notes": ["At charge −1, this is the form into which it settled while its hops were searched, 0.24 eV under the first search's lowest in r²SCAN.", "At charge −1, the film doesn't go back once the defect is undone, but in r²SCAN stays 0.17 eV over where it began."], "note_on_the_runs": "A run of rough relaxations has up to four, with the time of all and the steps of the longest.", "run_times": ["rough r²SCAN relaxations of a search, in our DFT code, 16 runs (162 to 163 atoms): 217 to 1,634 s each on 4 vCPUs (AMD EPYC, Intel Xeon).", "relaxations with a learned potential, and not DFT (163 atoms): 7 s on one shared H100.", "r²SCAN relaxation and single point, in our DFT code, 4 runs (162 to 163 atoms): 139 to 486 s each on 8 vCPUs (AMD EPYC, Intel Xeon).", "single points in HSE06, DD-PBE0, HISS, with the search for lower states, in our DFT code, 2 runs (163 atoms): 45 to 51 s each on one H100.", "HSE06 relaxation and single point, in our DFT code, 2 runs (163 atoms): 23 to 25 s each on one H100.", "r²SCAN force constants by finite differences, in our DFT code, 3 runs (162 to 163 atoms): 192 to 260 s each on 8 vCPUs (AMD EPYC, Intel Xeon).", "the molecule Cl₂ in each method, with its modes, in our DFT code (2 atoms): 194 s on 8 vCPUs (Intel Xeon).", "rough r²SCAN relaxations of a search, in our DFT code (162 atoms): 47 s on 8 vCPUs (AMD EPYC).", "single points in HSE06, DD-PBE0, HISS, with the search for lower states, in our DFT code (162 atoms): 48 s on one H200.", "HSE06 relaxation and single point, in our DFT code (162 atoms): 26 s on one H200.", "single points in r²SCAN, HSE06, DD-PBE0, HISS, with the search for lower states, in our DFT code (162 atoms): 102 s on one H200.", "single points in HSE06, with the search for lower states, in our DFT code (162 atoms): 33 s on one H200."]}